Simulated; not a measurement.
{"reaction": "BiH2(NEt2) → BiH + HNEt2", "what": "Reductive elimination of H–NEt2 from (diethylamido)dihydridobismuth, in the gas", "ligands": {"NEt2": "diethylamido"}, "about": "Each species is calculated as one uncharged molecule in vacuum, in its lowest form found, whatever its form in a real solid, liquid or vapour. Molecules are chosen to fill series, and some have never been made.", "series": ["Reductive elimination of H–NEt2 from MH2(NEt2), in the gas", "Reductive elimination of H–X from BiH2X, in the gas"], "method": {"program": "Our DFT code, in Gaussian basis sets, with all electrons and scalar relativity (X2C).", "structures": "Shapes, conformers and spins were searched with the learned potential OrbMol-v2. The lowest few of each spin were then relaxed in PBE0-D3(BJ), which also gave the harmonic vibrations. That used x2c-TZVPPall on C and H, and the energies' basis on other atoms.", "energies": "Single points on those structures, each with a search for lower electronic states, in x2c-TZVPPall (quadruple zeta from K on) with added diffuse functions, and with no counterpoise correction. Open shells are unrestricted, and so is a singlet where that lowers it. Each species has the spin that is lowest in ωB97M-V, which is the main method. ωB97M(2) is a double hybrid.", "CCSD(T)": "On restricted Hartree–Fock orbitals, in x2c-TZVPPall, plus MP2's change on going to x2c-QZVPPall with added diffuse functions. Hf to Hg instead have cc-pwCVTZ-PP and cc-pwCVQZ-PP, with core potentials. The valence is correlated, with any shells just under it, and the rest is frozen. It isn't extrapolated to a complete basis.", "ωB97M-V in PySCF": "A repeat in a second code, PySCF, on the same structures, in def2-TZVPPD, which has core potentials beyond Kr and otherwise no relativity.", "thermal_terms": "An ideal gas at 1 bar, of rigid rotors with PBE0-D3(BJ)'s unscaled harmonic vibrations. The entropy of modes under about 100 cm⁻¹ is damped by Grimme's formula. Only one conformer counts, so entropies and free energies of floppy molecules are rough. All the methods share these terms, and the spin–orbit shift.", "charges_and_bond_orders": "Intrinsic charges and spin populations come from our DFT code's own form of intrinsic atomic orbitals, and bond orders are Wiberg–Mayer indices in similar orbitals.", "spin_orbit_coupling": "Its shift is that of self-consistent two-component PBE0, in a triple-zeta basis with spin–orbit core potentials on heavy atoms. A light degenerate radical has its first-order lowering instead, and a free F, Cl or Br atom has its hydride's shift plus that lowering (an atom's from our DFT code's built-in PBE atom)."}, "check_against_measurements": "This reaction counts as unchecked, as the check had too few cases like it. On 16 measured enthalpies of reductive elimination (of H2, CH4, SiH4 or a halogen, mostly from groups 13 and 14), ωB97M-V is off by a mean of 11 kJ/mol (3.7%), and passes the marks that were set beforehand.", "check_of_the_search": "Of 139 random reactions that were searched again, with 2.5 times the effort and other random starts, 0 of 263 species and 2 of 32 saddles came out over 4 kJ/mol lower. The largest fall in a barrier was 41 kJ/mol (13%). The reaction enthalpies moved by a mean of 0.1 kJ/mol (0.04%). That leaves out 1 whose repeat hadn't ended.", "doubts": ["BiH has a degenerate ground state, whose spin–orbit lowering (about 30 kJ/mol to first order) is treated only roughly, and may be missed in part or wholly. Every method shares that error."], "products_less_reactants": {"enthalpy_at_298_K_kJ_per_mol": {"ωB97M-V": -30.2, "PBE0-D3(BJ)": -25.6, "r²SCAN-D4": -27.8, "ωB97M(2)": -23.4, "CCSD(T)": -24.0, "ωB97M-V in PySCF": -31.8}, "agreement": "The 6 values agree on its sign. They span 8 kJ/mol, or 28% of ωB97M-V's.", "its_parts_kJ_per_mol": {"ωB97M-V electronic energy": 5.5, "spin–orbit shift": -44.7, "PBE0-D3(BJ) zero-point energy": 6.7, "heating to 298 K": 2.4}, "PBE0-D3(BJ)_entropy_at_298_K_J_per_mol_K": 140, "ωB97M-V_Gibbs_energy_at_1_bar_kJ_per_mol": {"298 K": -72, "500 K": -100, "700 K": -128}, "D3(BJ)_dispersion's_part_of_PBE0's_value_kJ_per_mol": 16.5}, "barrier": {"path": "One step, in the reactant's spin, in which a hydrogen moves from the centre to the ligand, which leaves. No other mechanism was searched, and one may be faster. No saddle in the product's spin was searched, nor the crossing to it, so the real rate may be higher or lower by powers of ten.", "search": "It's the lowest found in 32 tries with the learned potential OrbMol-v2, refined in PBE0-D3(BJ). Only the potential's own saddle, which lies close by, was followed downhill to both sides.", "check_against_measurements": "This reaction counts as unchecked, as the check had too few cases like it. A check on 9 measured activation energies (of β-hydride elimination from alkyls of B, Al and Ga, and of the decay of SiH4, Si2H6 and GeH4) missed its marks, as only 5 gave a saddle in PBE0. With ωB97M-V added for such saddles, 9 of the same cases give one, and ωB97M-V is off by a mean of 10 kJ/mol (6.3%), and most on Si2H6, whose saddle lies under its products. Its changes between like molecules are 83% off, and too few are clear for a verdict.", "notes": ["The saddle is a singlet, and leads to products of that spin or to their complex. Reaching the triplet product needs a change of spin, and a saddle in that spin may lie lower."], "from_the_separate_reactants_to_the_saddle_without_tunnelling": {"enthalpy_at_298_K_kJ_per_mol": {"ωB97M-V": 134.9, "PBE0-D3(BJ)": 122.8, "r²SCAN-D4": 118.4, "ωB97M(2)": 129.5, "CCSD(T)": 125.0, "ωB97M-V in PySCF": 135.1}, "agreement": "The 6 values agree on its sign. They span 17 kJ/mol, or 12% of ωB97M-V's.", "its_parts_kJ_per_mol": {"ωB97M-V electronic energy": 150.4, "spin–orbit shift": -10.7, "PBE0-D3(BJ) zero-point energy": -4.4, "heating to 298 K": -0.4}, "PBE0-D3(BJ)_entropy_at_298_K_J_per_mol_K": -1, "ωB97M-V_Gibbs_energy_at_1_bar_kJ_per_mol": {"298 K": 135, "500 K": 136, "700 K": 137}, "D3(BJ)_dispersion's_part_of_PBE0's_value_kJ_per_mol": -0.2}, "saddle_in_PBE0-D3(BJ)": {"imaginary_wavenumber_cm⁻¹": 1385, "breaking": [{"bond": "Bi–H", "length_Å": 1.858, "order": 0.73}, {"bond": "Bi–N", "length_Å": 2.297, "order": 0.84}], "forming": [{"bond": "N–H", "length_Å": 1.564, "order": 0.24}], "moving_hydrogen's_intrinsic_charge_e": 0.1, "centre's_intrinsic_charge_e": 0.22, "atoms_Å": "Bi 0.000 0.000 0.000; H -0.066 -1.810 -0.416; H 1.786 -0.140 0.024; C 1.004 -1.326 3.240; C 0.900 -2.276 2.059; N -0.174 -1.990 1.134; C -1.531 -2.132 1.608; C -1.877 -3.551 2.028; H 0.126 -1.386 3.886; H 1.102 -0.291 2.898; H 1.882 -1.559 3.845; H 0.784 -3.305 2.421; H 1.833 -2.258 1.489; H -1.755 -1.435 2.433; H -2.193 -1.841 0.782; H -2.939 -3.622 2.270; H -1.658 -4.252 1.221; H -1.317 -3.861 2.912"}}, "rates": {"method": "Transition-state theory for this one path, with no tunnelling or recrossing. It's capped where the step or its reverse would outrun the collisions of hard spheres 5 Å across. No saddle in the product's spin was searched, nor the crossing to it, so the real rate may be higher or lower by powers of ten. It's the forward rate alone, in the high-pressure limit, so a small molecule at a reactor's pressure can be far slower, and a surface far faster. The rates aren't checked against measurements, and an error of 10 kJ/mol changes one 8-fold at 300 °C. The methods share their entropies, whose error can be tenfold too, and isn't in the spread.", "200 °C": {"log10_of_the_rate_per_s": {"ωB97M-V": -2.0, "PBE0-D3(BJ)": -0.7, "r²SCAN-D4": -0.2, "ωB97M(2)": -1.4, "CCSD(T)": -0.9}, "spread_across_methods_in_powers_of_ten": 1.8, "in_ωB97M-V": {"set_by": "the saddle", "ΔH_kJ_per_mol": 134, "log10_of_the_prefactor_of_exp(−ΔH/RT)_per_s": 12.8}}, "300 °C": {"log10_of_the_rate_per_s": {"ωB97M-V": 0.7, "PBE0-D3(BJ)": 1.8, "r²SCAN-D4": 2.2, "ωB97M(2)": 1.2, "CCSD(T)": 1.6}, "spread_across_methods_in_powers_of_ten": 1.5, "in_ωB97M-V": {"set_by": "the saddle", "ΔH_kJ_per_mol": 133, "log10_of_the_prefactor_of_exp(−ΔH/RT)_per_s": 12.8}}, "400 °C": {"log10_of_the_rate_per_s": {"ωB97M-V": 2.5, "PBE0-D3(BJ)": 3.5, "r²SCAN-D4": 3.8, "ωB97M(2)": 3.0, "CCSD(T)": 3.3}, "spread_across_methods_in_powers_of_ten": 1.3, "in_ωB97M-V": {"set_by": "the saddle", "ΔH_kJ_per_mol": 133, "log10_of_the_prefactor_of_exp(−ΔH/RT)_per_s": 12.8}}}, "species": [{"species": "BiH2(NEt2)", "name": "(diethylamido)dihydridobismuth", "formula": "C4H12BiN", "spin": "singlet", "starts_relaxed": {"by the learned potential": 32, "by DFT, until clearly higher": 3}, "in_PBE0-D3(BJ)": {"bonds_to_the_centre": [{"ligand": "H", "count": 1, "distances_Å": {"Bi–H": 1.808}, "bond_order": 0.93, "relaxed_force_constant_N_per_m": 178, "ligand's_intrinsic_charge_e": -0.14}, {"ligand": "H", "count": 1, "distances_Å": {"Bi–H": 1.789}, "bond_order": 0.97, "relaxed_force_constant_N_per_m": 194, "ligand's_intrinsic_charge_e": -0.11}, {"ligand": "NEt2", "count": 1, "distances_Å": {"Bi–N": 2.14}, "bond_order": 0.87, "relaxed_force_constant_N_per_m": 212, "ligand's_intrinsic_charge_e": -0.32}], "angles_degrees": {"H–Bi–H": [89], "H–Bi–N": [91, 97]}, "centre's_charge_e": {"intrinsic": 0.57, "Bader": 1.06}, "dipole_moment_D": 0.89, "highest_filled_level_eV": -6.04, "orbital_gap_eV": 5.35, "zero_point_energy_kJ_per_mol": 396.6, "entropy_at_298_K_J_per_mol_K": 408, "strongest_harmonic_infrared_bands_[cm⁻¹,km/mol]": [[1220, 60], [1747, 256], [1817, 237], [2951, 50], [3125, 80]], "atoms_Å": "Bi 0.000 0.000 0.000; H 0.834 -1.598 -0.147; H 1.600 0.797 0.077; C 0.950 -0.181 4.336; C 0.987 -0.498 2.850; N -0.170 0.011 2.134; C -1.455 -0.482 2.601; C -1.660 -1.991 2.557; H 0.158 -0.723 4.855; H 0.794 0.888 4.496; H 1.897 -0.465 4.799; H 1.125 -1.584 2.716; H 1.872 -0.029 2.413; H -1.609 -0.131 3.629; H -2.236 0.005 2.009; H -2.662 -2.252 2.905; H -1.547 -2.378 1.540; H -0.943 -2.515 3.191"}}, {"species": "BiH", "name": "bismuth monohydride", "formula": "HBi", "spin": "triplet", "⟨S²⟩_in_ωB97M-V": 2.005, "spins_tried": ["singlet", "triplet"], "starts_relaxed": {"by the learned potential": 18, "by DFT, until clearly higher": 2}, "in_PBE0-D3(BJ)": {"bonds_to_the_centre": [{"ligand": "H", "count": 1, "distances_Å": {"Bi–H": 1.792}, "bond_order": 0.99, "relaxed_force_constant_N_per_m": 194, "ligand's_intrinsic_charge_e": -0.09}], "centre's_charge_e": {"intrinsic": 0.09, "Bader": 0.29}, "centre's_intrinsic_spin_population": 2.06, "dipole_moment_D": 0.66, "highest_filled_level_eV": -6.15, "orbital_gap_eV": 3.42, "zero_point_energy_kJ_per_mol": 10.8, "entropy_at_298_K_J_per_mol_K": 214, "strongest_harmonic_infrared_bands_[cm⁻¹,km/mol]": [[1811, 232]], "atoms_Å": "Bi 0.000 0.000 0.000; H -0.210 0.771 1.604"}}, {"species": "HNEt2", "name": "diethylamine", "formula": "C4H11N", "smiles": "CCNCC", "spin": "singlet"}], "run_times": ["search over shapes, conformers and spins, with the learned potential OrbMol-v2, 3 runs (2 to 18 atoms): 14 to 108 s each on 4 vCPUs (AMD EPYC).", "PBE0-D3(BJ) relaxations and vibrations, in our DFT code (18 atoms): 390 s on 8 vCPUs (AMD EPYC).", "single points in four functionals, with PBE0's charges and bond orders, in our DFT code, 2 runs (18 atoms): 159 to 269 s each on 8 vCPUs (AMD EPYC, Intel Xeon).", "PBE0-D3(BJ) relaxations and vibrations, in our DFT code, 2 runs (2 to 16 atoms): 40 to 52 s each on 4 vCPUs (AMD EPYC).", "single points in four functionals, with PBE0's charges and bond orders, in our DFT code, 2 runs (2 to 16 atoms): 19 to 66 s each on 4 vCPUs (AMD EPYC).", "PBE0 single points without and with spin–orbit coupling, in our DFT code, 2 runs (18 atoms): 13 to 18 s each on 8 vCPUs (AMD EPYC).", "CCSD(T) in a triple-zeta basis, and MP2 in a quadruple-zeta one, in our DFT code, 3 runs (16 to 18 atoms): 30 to 283 s each on 16 vCPUs (AMD EPYC).", "PBE0 single points without and with spin–orbit coupling, in our DFT code, 2 runs (2 to 16 atoms): 5 to 6 s each on 4 vCPUs (AMD EPYC).", "CCSD(T) in a triple-zeta basis, and MP2 in a quadruple-zeta one, in our DFT code (2 atoms): 8 s on 4 vCPUs (AMD EPYC).", "search for the saddle point, with the learned potential OrbMol-v2 (18 atoms): 245 s on 4 vCPUs (AMD EPYC).", "PBE0-D3(BJ) saddle search and vibrations, in our DFT code (18 atoms): 217 s on 8 vCPUs (AMD EPYC)."]}